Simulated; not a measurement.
{"material": "amorphous Tm₀.₆Al₀.₄O₀.₉₁N₀.₃₉ on InGaAs₂", "family": "amorphous insulators on silicon, germanium and other cubic channels", "design": {"channel": "InGaAs2", "host": "Tm", "guest": "Al", "share": 0.4, "nitrogen": 0.3}, "what": "one cell of amorphous Tm₀.₆Al₀.₄O₀.₉₁N₀.₃₉", "formula": "Al20Tm30N20O45", "method": "Quenched from the melt with the learned potential PET-MAD, which also gave the vibrations, and relaxed with its cell in r²SCAN (our DFT code). The gap with vibrations is from one snapshot, so its difference from the gap at rest is noisy. A gap is at Γ. It passes over one filled level for every 20 anions, and up to as many empty ones that are spread over fewer than ten atoms. The optical permittivity is from r²SCAN in VASP.", "check_against_measurements": {"summary": "This method failed its check, against internal photoemission from one group on 12 channels and photoemission from seven groups on silicon. Between channels, a change in the insulator's conduction edge over the channel's valence edge was 0.68 eV off (root mean square), where 0.5 was allowed and predicting no change gives 0.70. A change of insulator was 0.69 eV off for electrons, against 0.64, and 0.87 for holes, against 0.92. Without silica, both were about twice as far off as predicting no change. Against internal photoemission, the conduction edges of insulators other than silica lay 0.5 eV too low on silicon, on average, and 0.5 eV too high on germanium. Barriers for holes were 0.7 eV too high on average, and Al₂O₃'s and HfO₂'s on silicon 0.9 to 2.3 eV too high. Nine of the alloy channels weren't compared, SiGe among them. The channel's gap, which the barrier for electrons subtracts, is unchecked, as are the density, the permittivity and the bonds.", "properties": {}}, "known_limit": "Where our DFT code holds a lanthanide's 4f shell in the core, it uses pslibrary's PAW files with an added f projector. That projector was set by agreement with VASP, so a repeat in VASP isn't wholly independent.", "caveats": ["The learned potential treated Tm as Lu. DFT has Tm with its 4f shell in the core, so the edges leave out any 4f levels.", "By our own rule, a cell is partly crystallised if its cations' strongest Bragg peak is over half a perfect crystal's. Glassy ones have 0.15 to 0.4 of it, and some lie between.", "The hybrid's gaps of these glasses can miss those of real films by about 2 eV either way. Silica's is 9.9 eV against a measured 8.9 (Afanas'ev and Stesmans, 2000)."], "quench_ps": 14.7, "partly_crystallised": false, "density_g_cm3": 7.25, "optical_permittivity_zz": 4.122, "gap_ev": {"r2scan": 2.874, "hse06": 3.641, "dielectric_dependent_pbe0": 4.306, "dielectric_dependent_pbe0_with_vibrations": 4.023}, "cations": {"Al": {"anions_around": 4.15, "median_bond_angstrom": 1.833}, "Tm": {"anions_around": 6.233, "median_bond_angstrom": 2.265}}, "largest_force_left_ev_angstrom": 0.031, "structure_from_learned_potential": {"lattice_angstrom": [[11.462, 0.0, 0.0], [0.0, 11.462, 0.0], [0.0, 0.0, 11.462]], "sites_fractional": [["Al", 0.4098, 0.3552, 0.1875], ["O", 0.4993, 0.068, 0.7556], ["O", 0.5827, 0.8284, 0.7632], ["O", 0.9326, 0.0288, 0.7036], ["N", 0.5836, 0.0104, 0.5064], ["O", 0.9146, 0.2637, 0.8096], ["Al", 0.0186, 0.3529, 0.5482], ["Al", 0.8068, 0.3, 0.4514], ["N", 0.0844, 0.8814, 0.5366], ["Tm", 0.6053, 0.1728, 0.3279], ["N", 0.1173, 0.4612, 0.8775], ["O", 0.8647, 0.533, 0.9192], ["Tm", 0.122, 0.0582, 0.6221], ["Tm", 0.0129, 0.5943, 0.7878], ["Tm", 0.864, 0.8094, 0.2549], ["O", 0.6413, 0.4096, 0.9407], ["O", 0.9867, 0.6629, 0.1795], ["Tm", 0.9923, 0.547, 0.3323], ["Tm", 0.9604, 0.0808, 0.3942], ["O", 0.3562, 0.7319, 0.9582], ["Tm", 0.6045, 0.8862, 0.1578], ["Al", 0.3783, 0.8021, 0.0952], ["N", 0.7155, 0.2014, 0.7251], ["O", 0.0477, 0.8984, 0.259], ["Al", 0.924, 0.208, 0.9592], ["Al", 0.0577, 0.335, 0.795], ["O", 0.4451, 0.932, 0.063], ["N", 0.6182, 0.8301, 0.3421], ["O", 0.2535, 0.7621, 0.1798], ["N", 0.0854, 0.2198, 0.941], ["O", 0.8374, 0.8176, 0.7998], ["N", 0.1901, 0.6567, 0.4468], ["Tm", 0.9749, 0.9245, 0.8775], ["O", 0.4561, 0.7585, 0.5478], ["Tm", 0.2173, 0.8185, 0.8494], ["Tm", 0.1982, 0.8428, 0.3666], ["O", 0.4822, 0.7119, 0.1673], ["N", 0.9171, 0.2167, 0.5369], ["O", 0.4565, 0.6068, 0.7568], ["Al", 0.2498, 0.5007, 0.4172], ["Al", 0.865, 0.1702, 0.683], ["O", 0.346, 0.479, 0.5457], ["Tm", 0.5662, 0.1836, 0.6044], ["N", 0.5384, 0.2622, 0.1723], ["N", 0.1747, 0.4665, 0.1322], ["N", 0.3827, 0.4755, 0.3008], ["Tm", 0.1079, 0.3129, 0.245], ["Al", 0.8062, 0.9672, 0.0478], ["O", 0.7329, 0.7818, 0.5677], ["O", 0.3195, 0.146, 0.9409], ["Al", 0.6345, 0.2795, 0.041], ["Al", 0.0979, 0.7241, 0.5638], ["Tm", 0.6642, 0.0665, 0.8427], ["Tm", 0.3227, 0.5782, 0.1543], ["O", 0.9135, 0.8638, 0.0531], ["Al", 0.4704, 0.7401, 0.8442], ["N", 0.4219, 0.3108, 0.7623], ["O", 0.6095, 0.6828, 0.9197], ["Tm", 0.0846, 0.7922, 0.0944], ["Tm", 0.4317, 0.938, 0.6292], ["Al", 0.8045, 0.368, 0.199], ["O", 0.2498, 0.0296, 0.2387], ["Tm", 0.5018, 0.4226, 0.4455], ["O", 0.3527, 0.9247, 0.4373], ["O", 0.886, 0.4347, 0.4603], ["O", 0.8429, 0.9358, 0.4373], ["O", 0.6551, 0.3031, 0.4834], ["N", 0.139, 0.9648, 0.024], ["O", 0.8395, 0.6604, 0.3663], ["N", 0.7565, 0.012, 0.1881], ["N", 0.7885, 0.2414, 0.3055], ["O", 0.6215, 0.5709, 0.4678], ["N", 0.7998, 0.26, 0.0619], ["O", 0.123, 0.2716, 0.6637], ["O", 0.7119, 0.5333, 0.6919], ["Tm", 0.4782, 0.4564, 0.8649], ["Tm", 0.0129, 0.5166, 0.055], ["N", 0.1232, 0.3995, 0.4239], ["Tm", 0.3115, 0.1076, 0.4053], ["Tm", 0.3051, 0.2965, 0.6123], ["Tm", 0.7755, 0.3982, 0.7971], ["O", 0.56, 0.1745, 0.9495], ["O", 0.0619, 0.7384, 0.9136], ["Tm", 0.8975, 0.8635, 0.6095], ["Tm", 0.7198, 0.5796, 0.0304], ["O", 0.133, 0.1168, 0.4403], ["O", 0.6857, 0.9129, 0.9672], ["O", 0.8591, 0.0642, 0.9381], ["O", 0.1647, 0.6916, 0.7037], ["O", 0.9566, 0.6782, 0.608], ["O", 0.9698, 0.4366, 0.6813], ["O", 0.4005, 0.4385, 0.039], ["O", 0.727, 0.7309, 0.1469], ["Al", 0.842, 0.151, 0.1852], ["Al", 0.6958, 0.8952, 0.4654], ["O", 0.6992, 0.4836, 0.1887], ["N", 0.4294, 0.2468, 0.4649], ["Tm", 0.6285, 0.6451, 0.2913], ["N", 0.9516, 0.4199, 0.2031], ["Al", 0.499, 0.9254, 0.3886], ["O", 0.1532, 0.9904, 0.8001], ["Al", 0.1082, 0.0251, 0.1742], ["Al", 0.4371, 0.1779, 0.8468], ["Tm", 0.2265, 0.3513, 0.9903], ["Al", 0.1743, 0.0872, 0.927], ["N", 0.0026, 0.1395, 0.2099], ["O", 0.489, 0.031, 0.2743], ["O", 0.288, 0.2573, 0.1732], ["O", 0.3631, 0.8139, 0.7485], ["Al", 0.6982, 0.7996, 0.8617], ["Tm", 0.8099, 0.5823, 0.5365], ["O", 0.3065, 0.0908, 0.6074], ["Tm", 0.3905, 0.0999, 0.1242], ["Tm", 0.3277, 0.6536, 0.6199], ["Tm", 0.5958, 0.6762, 0.6294]]}, "structure_after_r2scan": {"lattice_angstrom": [[11.679, 0.038, 0.085], [0.038, 11.299, -0.161], [0.085, -0.161, 11.472]], "sites_fractional": [["Al", 0.4115, 0.3553, 0.1828], ["O", 0.4945, 0.0862, 0.7487], ["O", 0.5862, 0.8393, 0.7694], ["O", 0.928, 0.0241, 0.7036], ["N", 0.5846, 0.0053, 0.5075], ["O", 0.9141, 0.2617, 0.807], ["Al", 0.0147, 0.3499, 0.5461], ["Al", 0.8092, 0.2964, 0.447], ["N", 0.079, 0.8793, 0.5337], ["Tm", 0.6278, 0.1586, 0.3073], ["N", 0.1118, 0.4624, 0.87], ["O", 0.864, 0.5336, 0.9154], ["Tm", 0.1143, 0.0593, 0.6248], ["Tm", 0.0082, 0.5957, 0.7839], ["Tm", 0.8615, 0.8083, 0.2543], ["O", 0.6406, 0.4103, 0.9415], ["O", 0.9866, 0.6697, 0.1887], ["Tm", 0.9899, 0.5481, 0.3344], ["Tm", 0.9659, 0.0724, 0.3861], ["O", 0.3598, 0.7232, 0.9566], ["Tm", 0.6039, 0.8795, 0.1544], ["Al", 0.3821, 0.7957, 0.0942], ["N", 0.7157, 0.1985, 0.7272], ["O", 0.0507, 0.9079, 0.2622], ["Al", 0.9253, 0.2072, 0.954], ["Al", 0.0537, 0.3323, 0.7935], ["O", 0.4497, 0.9236, 0.0551], ["N", 0.6221, 0.8287, 0.3402], ["O", 0.2571, 0.7695, 0.1817], ["N", 0.0862, 0.2208, 0.9338], ["O", 0.8401, 0.806, 0.7987], ["N", 0.1954, 0.6559, 0.4457], ["Tm", 0.9738, 0.9173, 0.8788], ["O", 0.4525, 0.7626, 0.5509], ["Tm", 0.2175, 0.8158, 0.8569], ["Tm", 0.1979, 0.8534, 0.3709], ["O", 0.4844, 0.71, 0.1694], ["N", 0.9143, 0.2114, 0.5349], ["O", 0.457, 0.616, 0.7538], ["Al", 0.2461, 0.4931, 0.4245], ["Al", 0.8629, 0.1664, 0.6819], ["O", 0.3396, 0.4772, 0.5532], ["Tm", 0.5787, 0.1801, 0.5944], ["N", 0.5404, 0.2613, 0.1751], ["N", 0.1756, 0.4751, 0.1231], ["N", 0.372, 0.4609, 0.3094], ["Tm", 0.1139, 0.3173, 0.2329], ["Al", 0.8062, 0.968, 0.0486], ["O", 0.7319, 0.78, 0.5684], ["O", 0.3194, 0.1303, 0.9398], ["Al", 0.6371, 0.2817, 0.0417], ["Al", 0.0987, 0.7223, 0.5606], ["Tm", 0.6541, 0.0594, 0.8377], ["Tm", 0.3179, 0.5796, 0.1737], ["O", 0.9148, 0.8655, 0.0586], ["Al", 0.4712, 0.7513, 0.845], ["N", 0.3887, 0.3306, 0.8086], ["O", 0.6093, 0.6815, 0.9171], ["Tm", 0.0872, 0.7932, 0.1004], ["Tm", 0.4229, 0.9476, 0.6295], ["Al", 0.8121, 0.3717, 0.1939], ["O", 0.2543, 0.0374, 0.2387], ["Tm", 0.4955, 0.4142, 0.4453], ["O", 0.3568, 0.9321, 0.4362], ["O", 0.8857, 0.4319, 0.4575], ["O", 0.8412, 0.931, 0.434], ["O", 0.658, 0.2955, 0.4707], ["N", 0.1429, 0.9617, 0.0235], ["O", 0.8277, 0.6555, 0.3635], ["N", 0.7547, 0.0215, 0.1882], ["N", 0.7989, 0.2466, 0.2979], ["O", 0.6174, 0.5651, 0.4691], ["N", 0.8027, 0.2625, 0.0576], ["O", 0.1168, 0.2706, 0.6587], ["O", 0.7073, 0.5327, 0.6918], ["Tm", 0.4797, 0.4796, 0.8835], ["Tm", 0.0153, 0.5235, 0.05], ["N", 0.1181, 0.3966, 0.4215], ["Tm", 0.3101, 0.1165, 0.4135], ["Tm", 0.3036, 0.3008, 0.638], ["Tm", 0.775, 0.3978, 0.7941], ["O", 0.5581, 0.1746, 0.9514], ["O", 0.063, 0.7306, 0.9214], ["Tm", 0.8971, 0.8599, 0.6045], ["Tm", 0.7213, 0.5783, 0.0276], ["O", 0.1336, 0.0989, 0.4399], ["O", 0.6903, 0.912, 0.9677], ["O", 0.8636, 0.0611, 0.94], ["O", 0.1613, 0.6993, 0.7029], ["O", 0.9592, 0.6717, 0.5975], ["O", 0.96, 0.4356, 0.6788], ["O", 0.4069, 0.4515, 0.0537], ["O", 0.73, 0.7302, 0.145], ["Al", 0.853, 0.1546, 0.1787], ["Al", 0.696, 0.8909, 0.4654], ["O", 0.7032, 0.4823, 0.1847], ["N", 0.4264, 0.2473, 0.498], ["Tm", 0.6376, 0.6394, 0.2959], ["N", 0.9563, 0.4239, 0.1963], ["Al", 0.5022, 0.9255, 0.3878], ["O", 0.1435, 0.9829, 0.8], ["Al", 0.1167, 0.0288, 0.1729], ["Al", 0.4338, 0.1858, 0.8565], ["Tm", 0.2348, 0.3571, 0.9732], ["Al", 0.1734, 0.0839, 0.9258], ["N", 0.0088, 0.1429, 0.205], ["O", 0.4949, 0.0242, 0.2684], ["O", 0.292, 0.2606, 0.1565], ["O", 0.3649, 0.8278, 0.7572], ["Al", 0.701, 0.7958, 0.86], ["Tm", 0.806, 0.5793, 0.5382], ["O", 0.2931, 0.0906, 0.6142], ["Tm", 0.3927, 0.0958, 0.122], ["Tm", 0.3259, 0.6575, 0.6217], ["Tm", 0.5912, 0.6775, 0.6273]]}, "run_times": ["r²SCAN and HSE06 on the channel's crystal in our DFT code (8 atoms): 279 s on 16 vCPUs (AMD EPYC).", "melt, quench and vibrations of the glass with PET-MAD, 6 runs (115 atoms): 2,224 to 2,923 s each on 4 vCPUs (AMD EPYC).", "r²SCAN relaxation of the glass in our DFT code, 6 runs (115 atoms): 216 to 487 s each on 16 vCPUs (AMD EPYC, Intel Xeon).", "levels of the glass in our DFT code, once with HSE06 and twice with dielectric-dependent PBE0, 6 runs (115 atoms): 228 to 716 s each on 16 vCPUs (AMD EPYC, Intel Xeon).", "melt and quench of the insulator on the channel with PET-MAD, 10 runs (253 atoms): 546 to 1,630 s each on 16 vCPUs (AMD EPYC, Intel Xeon).", "r²SCAN relaxation of the stack in our DFT code, 10 runs (253 atoms): 312 to 1,015 s each on 16 vCPUs (Intel Xeon)."]}